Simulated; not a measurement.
{"formula": "BaCuSeF", "space_group": "P4/nmm", "property": "point defect", "of": {"defect": "Ni on Cu's site"}, "method": {"name": "r²SCAN supercell at one k-point, searched from several starting structures in PBEsol, corrected for its size, and set against HSE06's band edges", "program": "VASP 6.6.1, with our DFT code for the band edges and the permittivity, and pydefect 0.10.1 for the correction", "known_error": "Twenty-nine levels of Ti to Cu, nearly all in tetrahedral semiconductors, were 0.2 eV from measured ones on average, but both in gaps of over 3.5 eV were 0.8 too high; formation energies were 0.5 eV off for Schottky and Frenkel pairs, nearly all in halides, and a like calculation of neutral oxygen vacancies was 0.8 eV off."}, "notes": ["Charges from +3 to −1 were calculated, in a supercell of 64 atoms whose images lie 11.9 Å apart. There, at one mean-value k-point, away from Γ, VASP relaxed 22 defect structures with PBEsol, and then, with r²SCAN, the best at each charge that the defect held. A relaxation stops, often at its first step in the second functional, once it is predicted to gain under 4 meV more in the first or 8 meV in the second, and that gain is counted. One that runs out of steps may have up to 50 meV left. The size correction (after Kumagai and Oba) uses a static permittivity of 12.3 to 13.3 by axis.", "Where Ni has a partly filled d or f shell, its levels are less sure, since r²SCAN misplaces such a shell.", "The remaining notes are on the crystal's structure and ground state.", "r²SCAN puts Cu's and Ag's filled d levels too high, so such a compound's gap is typically 0.6 to 1.1 eV too narrow, and can close."], "caution": "Some of these results are doubtful; see the notes after them.", "values": {"host_band_gap_eV": 2.55, "stable_charges": [1, 0, -1], "transition_levels": [{"charges": "+1/0", "above_valence_band_eV": 0.78, "below_conduction_band_eV": 1.77}, {"charges": "0/-1", "above_valence_band_eV": 1.51, "below_conduction_band_eV": 1.04}], "formation_energy_with_fermi_level_at_valence_band_top_eV": {"+1": -0.15, "0": 0.63, "-1": 2.14}, "formation_energy_with_fermi_level_in_mid_gap_eV": 0.63, "growth_for_these_energies": {"favours_the_defect": "most", "chemical_potentials_from_elements_at_0_K_eV": {"Ni": -0.02, "Cu": 0.0}, "in_equilibrium_with": ["elemental Cu", "solid BaF₂ from the Materials Project", "solid BaSe from the Materials Project", "solid Ni₃Se₂ from the Materials Project"]}, "unpaired_electrons": {"+1": 2, "0": 1, "-1": 0}, "capture_of_a_carrier": {"charge_before": -1, "captures": "hole", "zero_phonon_line_eV": 1.51, "relaxation_energy_eV": 0.34, "mean_phonon_energy_meV": 16, "huang_rhys_factor": 21.3, "classical_barrier_to_nonradiative_capture_eV": 1.0, "emission_peak_if_radiative_eV": 1.17, "emission_width_at_300_K_eV": 0.32}}, "structure": {"origin_choice": 2, "cell": {"a": 4.221, "c": 9.17}, "sites": [["Ba", "2c", 0.25, 0.25, 0.3288], ["Cu", "2a", 0.75, 0.25, 0], ["Se", "2c", 0.25, 0.25, 0.8483], ["F", "2b", 0.75, 0.25, 0.5]], "relaxed_in": "r²SCAN", "starting_structure": "a calculated one from the Materials Project"}, "ground_state": {"method": "r²SCAN", "program": "our DFT code", "energy_above_hull_meV_per_atom": 0, "magnetic_order": "none"}, "notes_on_the_results": {"notes": ["Aligned by the mean electrostatic potential, HSE06's valence-band top lies 0.64 eV below r²SCAN's, and its conduction-band bottom 0.16 eV above r²SCAN's, whose gap is 1.75 eV with the supercell's settings. Unless it is said below, a deep level stays put while those edges move, so its depth changes by that edge's shift.", "At a charge of +1, with two unpaired electrons and 63% of the atoms' spin on one Ni, it has 4 Se at 2.44 to 2.50 Å and 4 Cu at 2.85 to 3.17 Å, where Cu had 4 Se at 2.53 Å and 4 Cu at 2.99 Å. At a charge of 0, with one unpaired electron and 78% of the atoms' spin on one Ni, it has 3 Se at 2.36 to 2.44 Å and 2 Cu at 2.62 Å, where Cu had 4 Se at 2.53 Å and 4 Cu at 2.99 Å (of which 2 Cu are now 3.42 Å away and 1 Se is now 3.12 Å away), and lies 0.6 Å off the site. At a charge of −1, it has 3 Se at 2.36 to 2.45 Å and 2 Cu at 2.53 Å, where Cu had 4 Se at 2.53 Å and 4 Cu at 2.99 Å (of which 2 Cu are now 3.50 to 3.54 Å away and 1 Se is now 3.32 Å away), and lies 0.7 Å off the site.", "At a charge of −1 the defect can capture a hole from the valence-band top, which frees 1.51 eV. The atoms then move, by 8.9 amu^½ Å in mass-weighted distance, and give 0.34 eV to phonons, so the emission peaks at 1.17 eV. Of that relaxation, 0.18 eV is the correction for the cell's size, mostly for the ions' polarisation beyond it. The motion and its forces are only those within the cell. By the forces that set off that motion, the phonons' mean energy is 16 meV, and so the Huang–Rhys factor is 21. That makes the band 0.18 eV wide at half its height in the cold, and 0.32 eV at 300 K. The two states' parabolas cross 1.00 eV up, which is the classical barrier to capture without light. Any error in HSE06's gap passes into these energies. Stiff modes rule the phonons' mean energy, so the Huang–Rhys factor is a lower bound. This isn't the light of a transition within Ni's own d or f shells, which wasn't calculated. In our tests in GaN, this method's emission peaks were 0.15 to 0.9 eV too low.", "F₂ is taken as no richer than at 1000 K and 1 bar, and all else is at 0 K. With the Fermi level less than 0.15 eV above the valence-band top, or less than 0.41 eV below the conduction-band bottom, its energy is below zero, so it would form until it had pushed the Fermi level back.", "Only the nearest neighbours are listed, so longer bonds may be left out. HSE06 often makes so wide a gap too narrow, by a few tenths of an eV or, in the widest, by over 2 eV, so levels may lie further from one edge or both than is given, and one just inside the true gap may be missed. The edges' error also passes into the formation energies of charged states, and of those with a shallow or localised carrier."]}, "run_times": {"this_property": ["Our DFT code, r²SCAN single point (8 atoms, 64 k-points): 8 s on 4 vCPUs (AMD EPYC).", "Our DFT code, HSE06 single point (8 atoms, 64 k-points): 27 s on 16 vCPUs (AMD EPYC).", "Our DFT code, r²SCAN single point with band energies (8 atoms, 128 k-points, bands at 4 k-points): 11 s on 4 vCPUs (AMD EPYC).", "Our DFT code, r²SCAN DFPT Γ-point phonons, permittivity and Born charges with their ground state (8 atoms, 100 k-points, further k-points of its own for the field's response): 45 s on 16 vCPUs (AMD EPYC).", "pydefect, finite-size charge corrections, 23 runs: 2 to 4 s each on 4 vCPUs, summing to 67 s.", "Its runs, timed or not, include those on the perfect crystal, and any on an element, but not those behind its hull of competing phases."]}}